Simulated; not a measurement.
{"material": "amorphous Zr₅₆Zn₃₅Al₉ oxide", "family": "optical oxide films and glasses", "design": {"base": "Zr", "second": "Zn", "second_percent": 35, "third": "Al", "third_percent": 9, "fourth": null, "fourth_percent": 0}, "nominal_atomic_percent": {"Al": 3.45, "O": 61.61, "Zn": 13.44, "Zr": 21.5}, "method": "One cell of this glass, which learned potentials quenched from the melt and DFT then relaxed. One cell's values scatter about the glass's. Springs kept the hot anions from pairing. So fast a quench leaves more disorder than a real glass has, and the composition may really crystallise or unmix. VASP then calculated the cells in r²SCAN+rVV10 at one k-point, without spin. A cell counts as relaxed if no force is over 0.15 eV/Å. A learned potential proposes how the ions follow a strain or a field, and directions in which it slides are pinned. That can leave one cell's modulus a fifth too high. The moduli are Voigt's averages, an upper bound. Neighbours are counted within 1.32 times the cation's usual distance to its three nearest anions, and their means are over the cations. The mean bond length averages each kind of bond's median. The formation energy is from the elements' crystals and molecules, whose runs had their own cutoff and k-meshes, with no correction. The electrons' responses are plain r²SCAN's. The spectrum is of independent electrons on a finer mesh, with the empty bands raised by HSE06's shift. Tauc's line is fitted where α is 30,000 to 200,000 per cm, and no gap is given where it ends well below the cells' lowest transitions. The index is at 633 nm, from ε∞ in a finite field, with that spectrum's dispersion.", "check_against_measurements": {"summary": "Against measurements on dense films and bulk glasses of oxides and oxynitrides, this method's mean error, and its root-mean-square error in a change, were: density 1% low and 5% (45 cases); Young's modulus 18% low and 21% (29 cases); index 1% high and 3% (34 cases); dielectric constant κ 3% low and 37% (76 cases); Tauc gap 13% low and 23% (31 cases, and 1 with no value). Over amorphous materials of all sorts, they were 1% high and 2% for 50 bond lengths, and 1% high and 13% for 53 coordination numbers. No formation energy or thermal conductivity was compared.", "properties": {"density": {"bar": "met", "least_change_taken_as_resolved": "12%"}, "Young's modulus": {"bar": "missed, with an error in a change of 21% (23% among films), against a bar of 11% and 64% for predicting no change", "least_change_taken_as_resolved": "26%"}, "refractive index": {"bar": "missed, with an error in a change of 4.1% among films, against a bar of 3.5% and 19% for predicting no change", "least_change_taken_as_resolved": "7%"}, "dielectric constant κ": {"bar": "missed, with an error in a change of 37% (45% among films), against a bar of 15% and 90% for predicting no change", "least_change_taken_as_resolved": "57%"}, "Tauc gap": {"bar": "missed, with an error in a change of 23%, against a bar of 9% and 39% for predicting no change", "least_change_taken_as_resolved": "26%"}, "mean bond length": {"bar": "missed, with an error in a change of 2.7% among films, against a bar of 2% and 22% for predicting no change", "least_change_taken_as_resolved": "4%"}, "mean coordination number": {"bar": "missed, with an error in a change of 13% (15% among films), against a bar of 10% and 69% for predicting no change", "least_change_taken_as_resolved": "17%"}}}, "known_limit": "In the comparison with measurements, five of nine films with much La or Zr had a calculated κ of 1.6 to 1.8 times the measured one, though two of LaLuO₃ had a third too little. So a rise in κ that comes from adding either may not be real.", "atoms_in_the_cell": {"Al": 4, "O": 61, "Zn": 13, "Zr": 21}, "density_g_per_cm3": 5.304, "youngs_modulus_gpa": 108.138, "mean_coordination": 5.5, "mean_bond_length_angstrom": 2.054, "formation_energy_ev_per_atom": -3.045, "static_dielectric_constant": 23.925, "refractive_index": 2.084, "tauc_gap_ev": 5.044, "bulk_modulus_gpa": 88.635, "shear_modulus_gpa": 41.699, "electronic_dielectric_constant": 4.204, "hse06_gap_between_levels_at_gamma_ev": 4.827, "failures": [], "structure_from_the_learned_potential": {"cubic_cell_side_angstrom": 10.63, "positions_angstrom": {"Al": [[9.525, 2.026, 1.689], [6.944, 3.753, 6.552], [8.751, 6.794, 3.053], [1.167, 2.141, 5.036]], "O": [[10.084, 2.316, 8.603], [3.937, 8.811, 3.857], [6.794, 3.092, 9.544], [5.796, 8.28, 2.002], [10.021, 7.349, 9.449], [9.029, 0.452, 2.596], [9.999, 3.556, 0.51], [1.902, 3.18, 3.82], [4.419, 1.513, 1.228], [3.836, 1.559, 8.466], [4.489, 3.439, 3.868], [1.604, 8.863, 9.816], [5.512, 0.533, 3.899], [9.456, 7.803, 6.57], [7.106, 7.604, 7.582], [8.208, 10.127, 7.86], [7.59, 7.717, 4.212], [10.234, 9.716, 0.219], [0.351, 10.465, 7.521], [2.744, 0.226, 2.695], [10.562, 8.453, 4.188], [1.816, 0.926, 9.723], [9.905, 3.11, 3.069], [3.221, 10.111, 6.084], [0.162, 5.735, 7.141], [1.576, 5.773, 3.798], [4.475, 5.706, 2.647], [2.111, 3.86, 1.103], [1.325, 8.766, 2.058], [4.945, 6.704, 10.537], [3.162, 7.06, 7.996], [2.191, 2.078, 6.499], [2.208, 6.539, 0.316], [3.685, 9.639, 0.477], [7.239, 8.713, 10.237], [8.47, 1.392, 0.316], [6.571, 0.116, 1.571], [7.579, 5.924, 9.789], [4.36, 9.168, 8.424], [5.859, 9.429, 6.329], [4.652, 6.585, 5.244], [7.186, 3.981, 4.833], [5.596, 4.561, 7.34], [9.567, 5.733, 4.291], [4.097, 4.314, 9.475], [8.388, 4.661, 7.293], [2.082, 7.848, 5.599], [7.717, 2.195, 7.038], [0.932, 0.435, 4.641], [6.067, 0.505, 9.584], [10.24, 2.656, 5.774], [5.228, 2.273, 6.478], [7.387, 5.811, 2.349], [10.261, 6.108, 1.842], [1.673, 3.897, 8.66], [5.514, 3.942, 1.094], [8.462, 0.033, 5.258], [7.308, 2.622, 2.413], [0.599, 1.481, 1.3], [8.704, 8.038, 1.689], [2.843, 4.722, 6.308]], "Zn": [[9.072, 3.856, 4.643], [6.155, 1.76, 8.142], [4.098, 0.652, 10.105], [9.918, 10.247, 4.019], [3.335, 2.172, 2.802], [7.326, 0.947, 3.566], [10.385, 3.853, 7.373], [1.935, 5.66, 7.9], [5.463, 7.368, 3.653], [10.451, 9.181, 8.827], [4.944, 0.549, 5.688], [8.667, 3.061, 9.691], [6.033, 4.909, 9.188]], "Zr": [[0.988, 2.771, 10.159], [1.986, 9.35, 4.044], [8.325, 9.95, 0.91], [0.313, 7.576, 0.661], [6.182, 4.231, 3.03], [0.621, 4.444, 2.462], [3.815, 3.447, 7.562], [9.273, 1.006, 7.0], [1.59, 10.416, 0.847], [3.975, 8.129, 6.408], [6.358, 2.039, 0.66], [4.755, 10.058, 2.337], [3.788, 5.069, 0.68], [6.41, 9.388, 8.527], [3.372, 7.946, 9.846], [7.798, 8.748, 5.855], [2.298, 0.468, 7.604], [0.283, 6.842, 5.353], [6.835, 7.025, 0.749], [8.734, 6.469, 8.097], [3.369, 5.071, 4.426]]}}, "structure_relaxed_by_dft": {"cubic_cell_side_angstrom": 10.642, "positions_angstrom": {"Al": [[9.536, 2.021, 1.696], [6.952, 3.765, 6.564], [8.767, 6.799, 3.055], [1.171, 2.137, 5.046]], "O": [[10.093, 2.319, 8.628], [3.936, 8.808, 3.832], [6.796, 3.093, 9.555], [5.806, 8.295, 1.982], [10.022, 7.357, 9.47], [9.031, 0.448, 2.592], [10.021, 3.562, 0.524], [1.894, 3.179, 3.824], [4.423, 1.519, 1.224], [3.859, 1.555, 8.467], [4.484, 3.45, 3.869], [1.599, 8.868, 9.836], [5.518, 0.522, 3.903], [9.468, 7.828, 6.583], [7.118, 7.62, 7.589], [8.212, 10.148, 7.87], [7.599, 7.729, 4.212], [10.246, 9.729, 0.227], [0.368, 10.492, 7.546], [2.748, 0.227, 2.691], [10.583, 8.459, 4.188], [1.844, 0.932, 9.743], [9.895, 3.117, 3.075], [3.222, 10.116, 6.065], [0.168, 5.754, 7.157], [1.565, 5.76, 3.81], [4.482, 5.723, 2.661], [2.113, 3.87, 1.095], [1.326, 8.773, 2.054], [4.944, 6.706, 10.547], [3.175, 7.072, 8.006], [2.208, 2.07, 6.5], [2.21, 6.546, 0.315], [3.69, 9.646, 0.474], [7.243, 8.712, 10.244], [8.476, 1.407, 0.323], [6.573, 0.115, 1.563], [7.582, 5.923, 9.792], [4.349, 9.203, 8.433], [5.864, 9.435, 6.337], [4.656, 6.592, 5.259], [7.183, 3.997, 4.839], [5.599, 4.57, 7.352], [9.567, 5.748, 4.31], [4.089, 4.322, 9.487], [8.408, 4.672, 7.292], [2.093, 7.844, 5.595], [7.736, 2.208, 7.046], [0.933, 0.433, 4.645], [6.093, 0.5, 9.6], [10.26, 2.654, 5.786], [5.245, 2.283, 6.488], [7.405, 5.817, 2.351], [10.275, 6.118, 1.867], [1.671, 3.891, 8.654], [5.524, 3.954, 1.091], [8.478, 0.033, 5.264], [7.295, 2.614, 2.431], [0.593, 1.483, 1.294], [8.713, 8.05, 1.688], [2.846, 4.723, 6.319]], "Zn": [[9.079, 3.864, 4.668], [6.175, 1.757, 8.156], [4.107, 0.644, 10.111], [9.928, 10.253, 4.014], [3.334, 2.17, 2.808], [7.341, 0.943, 3.593], [10.424, 3.857, 7.38], [1.939, 5.673, 7.924], [5.451, 7.376, 3.641], [10.484, 9.185, 8.838], [4.949, 0.556, 5.697], [8.676, 3.081, 9.715], [6.024, 4.92, 9.206]], "Zr": [[0.992, 2.766, 10.167], [1.987, 9.363, 4.043], [8.325, 9.967, 0.888], [0.308, 7.581, 0.667], [6.188, 4.241, 3.039], [0.614, 4.432, 2.46], [3.823, 3.455, 7.573], [9.292, 1.01, 7.025], [1.587, 10.424, 0.845], [3.982, 8.136, 6.411], [6.363, 2.048, 0.667], [4.764, 10.07, 2.333], [3.789, 5.074, 0.685], [6.41, 9.396, 8.532], [3.379, 7.957, 9.862], [7.803, 8.762, 5.858], [2.328, 0.461, 7.611], [0.286, 6.852, 5.365], [6.848, 7.03, 0.747], [8.745, 6.481, 8.107], [3.361, 5.083, 4.436]]}}, "run_times": ["melt and quench on the learned potential PET-MAD-S 1.6 (with VASP's single points, to correct its pressure), 6 runs (99 to 104 atoms): 7,031 to 8,673 s each on 4 vCPUs (AMD EPYC).", "r²SCAN+rVV10 relaxation in VASP, 6 runs (99 to 104 atoms): 533 to 2,973 s each on 16 vCPUs (AMD EPYC, Intel Xeon).", "r²SCAN response to a field in VASP, 4 runs (99 to 104 atoms): 1,298 to 2,449 s each on 16 vCPUs (AMD EPYC, Intel Xeon).", "r²SCAN+rVV10 force constants in VASP, 4 runs (99 to 104 atoms): 740 to 1,743 s each on 16 vCPUs (AMD EPYC).", "r²SCAN+rVV10 elastic constants in VASP, 6 runs (99 to 104 atoms): 1,644 to 9,402 s each on 16 vCPUs (AMD EPYC, Intel Xeon).", "HSE06 levels in VASP, 4 runs (99 to 104 atoms): 237 to 321 s each on 16 vCPUs (AMD EPYC).", "r²SCAN optical spectrum in VASP, 4 runs (99 to 104 atoms): 753 to 993 s each on 16 vCPUs (AMD EPYC, Intel Xeon)."]}